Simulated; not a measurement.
{"formula": "ZnSe", "crystal": "ZnSe", "space_group": "F-43m", "property": "how much a point defect lowers the lattice thermal conductivity", "of": {"defect": "Ge on Zn's site", "site": "4a (0, 0, 0)", "charge": 2, "unpaired_electrons": 0, "guest's_distance_from_that_site_in_r²SCAN_Å": 0.0, "masses_amu": {"Ge": 72.6, "Zn": 65.4}, "1e20_per_cm3_as_percent_of_the_atoms": 0.23}, "series": ["Defects on Zn's site in ZnSe, at a charge of +2, as scatterers of heat", "Ge on Zn's site in ZnSe, at each charge, as a scatterer of heat", "Ge on Zn's site in different crystals, at a charge of +2, as a scatterer of heat"], "method": {"programs": "VASP 6.6.1 for the forces, phono3py 4.13 for three-phonon scattering and the Boltzmann equation, FourPhonon 1.3 for four-phonon scattering, and our own scripts for the sum over the three lowest branches, isotope scattering (by Tamura's formula), relaxations, force constants and T-matrix", "steps": ["The defect's spin and starting structure were taken from a separate search of ours in VASP, among several structures. By that search's energies in r²SCAN, set against HSE06's band edges, this is its stable charge for Fermi levels from 0 to 0.94 eV above the valence-band top, in a gap of 2.42 eV.", "It was relaxed in r²SCAN in supercells of 64 and 216 sites, and from r²SCAN's structure in HSE06 and in PBEsol in 64, each at that method's own lattice constants, in a uniform background charge. Since one k-point can distort a defect in the small supercell, r²SCAN relaxed it there with 4 symmetric ones, and the force that one alone then leaves was taken out of the other two methods' relaxations. Its distances and stretching constants are given for the large supercell in r²SCAN, and for the small one in the other two.", "In each of those, force constants were calculated for the guest and its first neighbours, and for any far-moved or spin-bearing atoms and their neighbours, by moves of ±0.02 Å, with symmetry used for equivalent atoms. In r²SCAN's small supercell that was done for the nearest 17 atoms, out to about the second neighbours, and every method takes the outer ones' part from there. HSE06 and PBEsol take the change from the small supercell to the large one from r²SCAN. Further out, to about 11 Å, the change in the force constants comes from the defect's strain and the pure crystal's third-order constants.", "Each phonon's rate of scattering is the T-matrix's, which holds to all orders for one defect in an endless crystal (after Mingo and others, 2010). It's averaged over the defect's orientations, multiplied by the concentration, and added to the phonon's other rates. A rate that is given for a frequency is a weighted mean over the phonons within about 12% of it, each scaled to it as the fourth power (or within about 20% and as the square, for the pure crystal's). So near a sharp resonance it can be far from the rate at that very frequency. Mass and bonds interfere, so their separate parts don't add up to the whole. A resonance here is a frequency at which one scattering channel's phase shift rises through an odd multiple of π/2, where that channel scatters as strongly as it can. It may be sharp or very broad, and is counted only if the shift goes on by at least 0.1π before it falls back. The shifts are found with the crystal's spectrum smoothed over about 0.2% of its highest frequency, so a resonance that needs a sharper feature of that spectrum, such as a flat band's edge, isn't counted. In 200 tests on coarser grids of frequencies and wavevectors, 96% gave the same result within 3%. In the others the lowest resonance moved by up to 60%, or was found on only one grid.", "The pure crystal was relaxed in each method, at 0 K and with no thermal expansion. HSE06's was relaxed in r²SCAN with the hybrid's change in the forces and stress added, as found in a supercell of 64 atoms.", "Its harmonic force constants come from moving each atom by ±0.02 Å, in r²SCAN in a supercell of 216 atoms. HSE06's and PBEsol's are those, plus the method's own difference from r²SCAN in 64 atoms. Each supercell has one k-point, away from Γ, and a cutoff of 420 eV. The dipoles' long-range part has VASP's Born charges in PBEsol, and the electronic permittivity in r²SCAN from our DFT code. It's multiplied by 1.04 in HSE06 and 0.86 in PBEsol, as fitted to their distant force constants.", "Its third- and fourth-order constants were fitted to the forces in small, randomly shaken supercells, in r²SCAN and in PBEsol. HSE06 has no fit of its own. It takes r²SCAN's, with the third order multiplied by 0.97, the ratio of the two methods' cubic forces in one shaken supercell.", "The conductivity is the lattice's alone, with three-phonon, four-phonon and natural isotope scattering, and is a mean over directions unless one is named. Relaxation times were summed over a mesh of 29,791 wavevectors, except in the three lowest branches, which our own script summed over 6,000 distinct ones that crowd towards Γ. There the three- and four-phonon rates are interpolated, with the three-phonon ones near Γ calculated on meshes two and four times as fine. For longer waves than were calculated, both are taken to fall as the square of the frequency. What the full solution of the Boltzmann equation adds to the relaxation times' result was taken from a mesh of 9,261 wavevectors, and the tunnelling between branches was added."], "known_error": "This method missed our pass mark against measurements at 300 K. For 11 impurities that give few free carriers, r²SCAN's added thermal resistivity is typically off by a factor of 1.6, either way, where the mark was 1.5. The worst three are off by 2.5 to 3, and the conductivity itself typically by 22%. Of 21 pairs of their samples that differ clearly, 15 are in the right order. A twelfth impurity gave no result. It's much worse for dopants that give free carriers. For five in Si, 3C-SiC and GaN, the measured added resistivity is typically four times r²SCAN's, and can be far more, probably because the carriers' own scattering is left out. So these values aren't those of a crystal with that many free carriers. The change in the force constants is cut off beyond the nearest atoms, in every method alike. Against r²SCAN's own forces for a frozen sound wave, on ten dopants, that put the bonds' part of the scattering off by about 10% in the middle of the acoustic band, and by a typical factor of 1.5 (2.7 at worst) at the lowest frequencies tested, either way. Against published calculations of 12 defects, r²SCAN's added resistivity is within 40% for nine. For three shallow dopants it's about two to four times smaller than theirs, which we haven't explained."}, "results": {"r²SCAN": {"mean_conductivity_at_300_K_without_free_carriers_W_per_m_K": {"pure": 18.6, "1e17 per cm³": 18.6, "1e18 per cm³": 18.6, "1e19 per cm³": 18.1, "1e20 per cm³": 15.1, "1e21 per cm³": 8.9}, "defects_per_cm3_that_lower_it_by": {"a tenth": 4.2e+19, "half": 8.5e+20}, "with_1e20_defects_per_cm3": {"fall_at_300_K_percent": 19, "added_thermal_resistivity_at_300_K_m_K_per_kW": 13, "conductivity_at_300_K_with_part_of_the_scattering_W_per_m_K": {"the change of mass alone": 18.6, "the change of the bonds alone": 15.1}, "other_conductivities_W_per_m_K": {"at 200 K": {"pure": 30.1, "with_defects": 22.5}, "at 400 K": {"pure": 13.2, "with_defects": 11.3}, "at 600 K": {"pure": 8.05, "with_defects": 7.3}, "with boundaries that limit free paths to 20 nm, at 300 K": {"pure": 4.23, "with_defects": 3.46}, "with boundaries that limit free paths to 100 nm, at 300 K": {"pure": 8.59, "with_defects": 6.65}, "with boundaries that limit free paths to 1000 nm, at 300 K": {"pure": 14.4, "with_defects": 11.2}}, "below_which_half_of_the_heat_is_carried_by_relaxation_times_at_300_K": {"frequency_THz": {"pure": 1.4}, "free_path_nm": {"pure": 110}}, "mean_scattering_rates_of_phonons_at_300_K_per_ns": {"0.5 THz": {"by_the_defects": 0.019, "by_their_mass_alone": 0.00023, "by_their_bonds_alone": 0.019, "in_the_pure_crystal": 4.4}, "1 THz": {"by_the_defects": 0.34, "by_their_mass_alone": 0.0054, "by_their_bonds_alone": 0.34, "in_the_pure_crystal": 9.2}, "1.5 THz": {"by_the_defects": 5.7, "by_their_mass_alone": 0.061, "by_their_bonds_alone": 5.8, "in_the_pure_crystal": 32}, "2 THz": {"by_the_defects": 58, "by_their_mass_alone": 0.49, "by_their_bonds_alone": 58, "in_the_pure_crystal": 72}}}, "lowest_resonance": "none up to 3.7 THz, below which over 90% of the pure crystal's heat is carried", "the_guest's_neighbours": [{"to": "4 Se", "distance_Å": 2.41, "stretching_constant_eV_per_Å2": 6.4}], "Zn's_neighbours_in_the_pure_crystal": [{"to": "4 Se", "distance_Å": 2.45, "stretching_constant_eV_per_Å2": 3.9}], "principal_stiffnesses_against_moving_that_atom_alone_eV_per_Å2": {"Ge": [12.2, 12.2, 12.2], "Zn in the pure crystal": [6.2, 6.2, 6.2]}}, "HSE06": {"mean_conductivity_at_300_K_without_free_carriers_W_per_m_K": {"pure": 17.9, "1e17 per cm³": 17.9, "1e18 per cm³": 17.8, "1e19 per cm³": 17.3, "1e20 per cm³": 14.0, "1e21 per cm³": 7.96}, "defects_per_cm3_that_lower_it_by": {"a tenth": 3.5e+19, "half": 6.7e+20}, "with_1e20_defects_per_cm3": {"fall_at_300_K_percent": 22, "added_thermal_resistivity_at_300_K_m_K_per_kW": 15, "conductivity_at_300_K_with_part_of_the_scattering_W_per_m_K": {"the change of mass alone": 17.8, "the change of the bonds alone": 14.0}, "other_conductivities_W_per_m_K": {"at 200 K": {"pure": 29.0, "with_defects": 20.8}, "at 400 K": {"pure": 12.7, "with_defects": 10.6}, "at 600 K": {"pure": 7.69, "with_defects": 6.86}, "with boundaries that limit free paths to 20 nm, at 300 K": {"pure": 4.2, "with_defects": 3.35}, "with boundaries that limit free paths to 100 nm, at 300 K": {"pure": 8.48, "with_defects": 6.34}, "with boundaries that limit free paths to 1000 nm, at 300 K": {"pure": 14.0, "with_defects": 10.5}}, "below_which_half_of_the_heat_is_carried_by_relaxation_times_at_300_K": {"frequency_THz": {"pure": 1.5}, "free_path_nm": {"pure": 100}}, "mean_scattering_rates_of_phonons_at_300_K_per_ns": {"0.5 THz": {"by_the_defects": 0.022, "by_their_mass_alone": 0.00024, "by_their_bonds_alone": 0.022, "in_the_pure_crystal": 4.5}, "1 THz": {"by_the_defects": 0.45, "by_their_mass_alone": 0.0056, "by_their_bonds_alone": 0.45, "in_the_pure_crystal": 9.8}, "1.5 THz": {"by_the_defects": 7.6, "by_their_mass_alone": 0.062, "by_their_bonds_alone": 7.6, "in_the_pure_crystal": 32}, "2 THz": {"by_the_defects": 64, "by_their_mass_alone": 0.49, "by_their_bonds_alone": 65, "in_the_pure_crystal": 69}}}, "lowest_resonance": "none up to 3.7 THz, below which over 90% of the pure crystal's heat is carried", "the_guest's_neighbours": [{"to": "4 Se", "distance_Å": 2.4, "stretching_constant_eV_per_Å2": 6.8}], "Zn's_neighbours_in_the_pure_crystal": [{"to": "4 Se", "distance_Å": 2.47, "stretching_constant_eV_per_Å2": 3.8}], "principal_stiffnesses_against_moving_that_atom_alone_eV_per_Å2": {"Ge": [12.9, 12.9, 12.9], "Zn in the pure crystal": [6.1, 6.1, 6.1]}}, "PBEsol": {"mean_conductivity_at_300_K_without_free_carriers_W_per_m_K": {"pure": 18.7, "1e17 per cm³": 18.7, "1e18 per cm³": 18.6, "1e19 per cm³": 18.3, "1e20 per cm³": 15.9, "1e21 per cm³": 9.72}, "defects_per_cm3_that_lower_it_by": {"a tenth": 5.9e+19, "half": "over 1e21"}, "with_1e20_defects_per_cm3": {"fall_at_300_K_percent": 15, "added_thermal_resistivity_at_300_K_m_K_per_kW": 9.4, "conductivity_at_300_K_with_part_of_the_scattering_W_per_m_K": {"the change of mass alone": 18.6, "the change of the bonds alone": 15.9}, "other_conductivities_W_per_m_K": {"at 200 K": {"pure": 30.5, "with_defects": 24.2}, "at 400 K": {"pure": 13.2, "with_defects": 11.7}, "at 600 K": {"pure": 7.96, "with_defects": 7.4}, "with boundaries that limit free paths to 20 nm, at 300 K": {"pure": 3.87, "with_defects": 3.27}, "with boundaries that limit free paths to 100 nm, at 300 K": {"pure": 7.84, "with_defects": 6.4}, "with boundaries that limit free paths to 1000 nm, at 300 K": {"pure": 13.8, "with_defects": 11.3}}, "below_which_half_of_the_heat_is_carried_by_relaxation_times_at_300_K": {"frequency_THz": {"pure": 1.2}, "free_path_nm": {"pure": 190}}, "mean_scattering_rates_of_phonons_at_300_K_per_ns": {"0.5 THz": {"by_the_defects": 0.021, "by_their_mass_alone": 0.00025, "by_their_bonds_alone": 0.021, "in_the_pure_crystal": 3.9}, "1 THz": {"by_the_defects": 0.37, "by_their_mass_alone": 0.0063, "by_their_bonds_alone": 0.38, "in_the_pure_crystal": 8.0}, "1.5 THz": {"by_the_defects": 9.1, "by_their_mass_alone": 0.091, "by_their_bonds_alone": 9.2, "in_the_pure_crystal": 42}, "2 THz": {"by_the_defects": 59, "by_their_mass_alone": 0.56, "by_their_bonds_alone": 60, "in_the_pure_crystal": 100}}}, "lowest_resonance": "none up to 3.6 THz, below which over 90% of the pure crystal's heat is carried", "the_guest's_neighbours": [{"to": "4 Se", "distance_Å": 2.42, "stretching_constant_eV_per_Å2": 6.2}], "Zn's_neighbours_in_the_pure_crystal": [{"to": "4 Se", "distance_Å": 2.44, "stretching_constant_eV_per_Å2": 4.1}], "principal_stiffnesses_against_moving_that_atom_alone_eV_per_Å2": {"Ge": [11.5, 11.5, 11.5], "Zn in the pure crystal": [6.3, 6.3, 6.3]}}}, "agreement": "At 300 K, 1e20 of these defects per cm³ lower the mean conductivity by 19% in r²SCAN, 22% in HSE06 and 15% in PBEsol. So the methods roughly agree on the added resistivity, whose largest value is 1.64 times the smallest. Beside that of the Zn that it replaces, the guest's mean stiffness is 96% higher in r²SCAN, 110% higher in HSE06 and 81% higher in PBEsol. In every method the change of the bonds alone scatters more than that of mass. None of them has a resonance in the range that was searched.", "structure": {"host": {"cell_in_Å": {"r²SCAN": {"a": 5.667}, "HSE06": {"a": 5.701}, "PBEsol": {"a": 5.64}}, "sites_in_r²SCAN": [["Zn", "4a", 0.0, 0.0, 0.0], ["Se", "4c", 0.25, 0.25, 0.25]], "starting_structure": "a measured one from the Crystallography Open Database"}, "the_guest's_place_in_r²SCAN_as_fractions_of_the_cell": [0.0, 0.0, 0.0], "nearby_atoms_in_r²SCAN_in_Å_from_the_guest_with_x_along_a_and_y_in_the_plane_of_a_and_b": [["Ge", 0.0, 0.0, 0.0], ["Se", 1.39, 1.39, 1.39], ["Se", -1.39, -1.39, 1.39], ["Se", -1.39, 1.39, -1.39], ["Se", 1.39, -1.39, -1.39], ["Zn", 2.89, 2.89, -0.08], ["Zn", -2.88, -2.88, -0.08], ["Zn", -2.88, -0.08, -2.89], ["Zn", 0.08, 2.89, -2.89], ["Zn", 2.89, -0.08, 2.88], ["Zn", 0.08, -2.88, 2.89], ["Zn", 2.89, -2.88, 0.08], ["Zn", -0.08, -2.88, -2.89], ["Zn", 2.89, 0.08, -2.89], ["Zn", -2.88, 2.89, 0.08], ["Zn", -2.88, 0.08, 2.89], ["Zn", -0.08, 2.89, 2.88]]}, "notes": {"on all the methods": ["These values are for this defect alone, spread at random, with no clusters or precipitates. The higher concentrations may be far more than the crystal can dissolve.", "A charged defect comes with free carriers or with other defects that balance its charge, and their own scattering is left out, as is any heat that carriers conduct. For a shallow dopant, the free carriers can scatter more than the dopant does.", "The charge's pull on the ions is included only within the supercell. In 16 tests in r²SCAN, carrying it on to 11 Å by Coulomb's law typically raised the added resistivity by about 10% (from −4 to +21%), so it's probably a little low here, unless other charges screen that pull. The rates at the lowest frequencies typically rose by half, and at most nearly threefold, while some others fell. In 56 more tests it moved the lowest resonance by over 10% in about a tenth, and at most by a factor of two.", "Spin–orbit coupling is left out.", "In r²SCAN, the added resistivity at 1e20 per cm³ changes by 1.7% without the finest mesh of wavevectors, by relaxation times, and by 21% if the second neighbours' own force constants come from the strain alone. So the change in the bonds reaches far, and some of it probably lies beyond the atoms that were moved.", "The pure crystal's own force constants and scattering rates were calculated once beforehand, in 722 core-hours, which the runs below leave out.", "VASP prints its BRMIX warning once in a charged cell's first, rough run, since that starts from neutral atoms' density. That one is harmless."]}, "run_times": ["r²SCAN relaxation in VASP, 3 runs (64 to 216 atoms): 988 to 6,145 s each on 32 vCPUs (AMD EPYC, Intel Xeon).", "r²SCAN relaxation in VASP (64 atoms): 293 s on 16 vCPUs (AMD EPYC).", "r²SCAN force constants in VASP, 2 runs (64 atoms): 1,010 s each on 16 vCPUs (AMD EPYC).", "the change in the force constants, and the supercell's stability, 8 runs: 1 to 2 s each on 4 vCPUs (AMD EPYC, Intel Xeon).", "r²SCAN force constants in VASP, 2 runs (216 atoms): 7,216 to 8,040 s each on 32 vCPUs (Intel Xeon).", "the T-matrix, and the Boltzmann equation in phono3py, 3 runs: 289 to 296 s each on 16 vCPUs (Intel Xeon).", "the scattering's phase shifts, for any resonances, 3 runs: 97 to 114 s each on 16 vCPUs (AMD EPYC).", "HSE06 relaxation in VASP (64 atoms): 931 s on 32 vCPUs (Intel Xeon).", "HSE06 force constants in VASP, 2 runs (64 atoms): 1,575 to 1,639 s each on 32 vCPUs (Intel Xeon).", "PBEsol relaxation in VASP (64 atoms): 187 s on 16 vCPUs (AMD EPYC).", "PBEsol force constants in VASP (64 atoms): 431 s on 16 vCPUs (AMD EPYC)."]}